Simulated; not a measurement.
{"formula": "La3YTe6", "space_group": "R-3", "property": "electric field gradients and quadrupole couplings", "method": {"name": "r²SCAN+rVV10", "program": "dft", "known_error": "In our tests on 74 crystals, 83 quadrupole couplings of various elements lay typically 10% from the measured ones, and within 25% four times in five, though small ones can be far off."}, "notes": ["The gradients are for atoms at rest. Vzz is the tensor's principal value of largest size. A coupling is the size of eQVzz/h, for the isotope's tabulated quadrupole moment Q (Stone, IAEA, INDC(NDS)-0833, 2021). A site's number counts its element's sites in the structure's order.", "Spin–orbit coupling is left out, which can move the gradients at and beside Te. In our tests it moved some heavy elements' by next to nothing, and Bi's in Bi₂Se₃ by over half.", "The remaining notes are on the crystal's structure and ground state.", "The gap in r²SCAN+rVV10 is typically 20 to 30% too narrow, by our tests.", "With spin–orbit coupling a gap in r²SCAN+rVV10 is usually too narrow, so it needn't be nearer the real one than the gap without."], "caution": "The crystal's structure or ground state is in some doubt; see the notes after the results.", "structure": {"cell": {"a": 14.026, "c": 13.033}, "sites": [["La", "18f", 0.0481, 0.4393, 0.318], ["Y", "3a", 0, 0, 0], ["Y", "3b", 0, 0, 0.5], ["Te", "18f", 0.0349, 0.2066, 0.3878], ["Te", "18f", 0.0504, 0.2038, 0.8812]], "relaxed_in": "r²SCAN+rVV10", "starting_structure": "a calculated one from the Alexandria database"}, "values": {"sites": {"La": {"Vzz_1e21_V_per_m2": -7.83, "asymmetry": 0.05, "Vzz_axis": "at 13° to its shortest bond (to Te)", "isotope": "139La", "quadrupole_coupling_size_MHz": 39.0, "highest_NQR_line_MHz": 8.35}, "Y1": {"Vzz_1e21_V_per_m2": 1.65, "asymmetry": 0.0}, "Y2": {"Vzz_1e21_V_per_m2": 4.51, "asymmetry": 0.0}, "Te1": {"Vzz_1e21_V_per_m2": 6.15, "asymmetry": 0.15}, "Te2": {"Vzz_1e21_V_per_m2": 5.48, "asymmetry": 0.62}}}, "ground_state": {"method": "r²SCAN+rVV10", "program": "dft", "energy_above_hull_meV_per_atom": 103, "magnetic_order": "none"}, "notes_on_the_results": {"notes": ["Among the atoms of La, Vzz lies along 3 different directions.", "The remaining notes are on the crystal's structure and ground state.", "The crystal lies 103 meV per atom above another structure of this formula, one built by analogy with a form of La₃LuSe₆, in space group Pnnm.", "The ground state's band edges weren't searched for again with spin–orbit coupling, so its gap with that may be too wide."]}, "run_times": {"this_property": ["r²SCAN+rVV10 single point with electric field gradients (20 atoms, 4×4×4 k-mesh): 25 s on 16 vCPUs (Intel Xeon)."]}}